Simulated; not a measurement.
{"material": "amorphous La₀.₆Si₀.₄O₁.₀₃N₀.₄₄ on GaN", "family": "amorphous insulators on GaN and silicon carbide", "design": {"channel": "GaN", "host": "La", "guest": "Si", "share": 0.4, "nitrogen": 0.3}, "what": "one periodic stack of amorphous La₀.₆Si₀.₄O₁.₀₃N₀.₄₄ and GaN(0001), with two interfaces", "formula": "Ga120La27H18N143O51Si18", "method": "Quenched from the melt with the learned potential PET-MAD, and partly relaxed in r²SCAN with the channel's inner planes held. The barriers use this stack's line-up, HSE06 edges for the channel, and dielectric-dependent PBE0 edges for the vibrating glass. The channel is two mirrored halves, whose backs are capped with hydrogen and face each other across a gap.", "check_against_measurements": {"summary": "Barriers for holes were compared with 18 photoemission values from three groups, mostly of simple oxides on GaN. A change of insulator within one group's values was 0.63 eV off, against 1.03 eV for predicting no change, but among the metal oxides alone it was hardly better than predicting no change. Barriers for electrons failed the same check (1.6 eV off, no better than no change), and oxynitrides, the interface's own dipole and the other properties are unchecked.", "properties": {"barrier for holes": {"bar": "missed, with an error in a change of 0.63 eV, where 0.5 was allowed and predicting no change gives 1.03", "least_change_taken_as_resolved": "0.65 eV"}}, "failed": {"barrier for electrons": "an error in a change of 1.63 eV, against a bar of 0.50 and 1.60 for predicting no change"}}, "known_limit": "Against 12 measured cases on GaN and SiC, ten of this method's conduction edges were within about 0.8 eV, as often high as low. MgO's was about 3 eV too low, and that of an oxide of Al and Ti 1.5 eV too high. So a change in the barrier for electrons between insulators was no better than predicting none.", "caveats": ["By our own rule, a cell is partly crystallised if its cations' strongest Bragg peak is over half a perfect crystal's. Glassy ones have 0.15 to 0.4 of it, and some lie between.", "The hybrid's gaps of these glasses can miss those of real films by about 2 eV either way. Silica's is 9.9 eV against a measured 8.9 (Afanas'ev and Stesmans, 2000), and MgO's barriers on GaN are 2.3 eV for holes and 0.1 for electrons, against a measured 1.2 and 2.8 (Supardan and colleagues, 2019)."], "against_photoemission": "This very pair wasn't compared. In the check's La₂O₃ on GaN, the barrier for holes is 0.97 eV below one group's measured value. Nitrogen moves the valence edge, and this design may miss by another amount.", "quench_ps": 13.8, "partly_crystallised": false, "strongest_bragg_peak_of_the_cations": 0.233, "barriers_ev": {"electrons": 1.857, "holes": -0.601}, "r2scan_gap_at_one_k_point_ev": 1.124, "largest_force_left_ev_angstrom": 0.732, "structure_from_learned_potential": {"lattice_angstrom": [[9.567, 5.524, 0.0], [-9.567, 5.524, 0.0], [0.0, 0.0, 48.242]], "sites_fractional": [["Ga", 0.0031, 0.4972, 0.5771], ["Ga", 0.1683, 0.833, 0.5814], ["Ga", 0.0002, 0.9997, 0.5734], ["Ga", 0.1585, 0.3259, 0.5836], ["Ga", 0.3367, 0.6646, 0.5753], ["Ga", 0.3376, 0.1649, 0.584], ["Ga", 0.4991, 0.5043, 0.5861], ["Ga", 0.675, 0.8357, 0.5846], ["Ga", 0.4916, 0.9881, 0.5841], ["Ga", 0.6652, 0.3301, 0.5749], ["Ga", 0.8306, 0.6617, 0.584], ["Ga", 0.834, 0.1698, 0.5789], ["N", 0.1702, 0.6689, 0.5671], ["N", 0.3333, 0.9993, 0.5687], ["N", 0.1721, 0.166, 0.5689], ["N", 0.3272, 0.4922, 0.5688], ["N", 0.5066, 0.831, 0.5683], ["N", 0.4991, 0.3352, 0.5699], ["N", 0.6687, 0.6673, 0.5695], ["N", 0.8341, 0.0026, 0.5673], ["N", 0.6582, 0.1581, 0.5684], ["N", 0.8335, 0.4982, 0.5678], ["N", 0.9986, 0.8292, 0.569], ["N", 0.0003, 0.3301, 0.5655], ["Ga", 0.1673, 0.6676, 0.5263], ["Ga", 0.334, 0.0007, 0.5282], ["Ga", 0.1697, 0.1691, 0.5274], ["Ga", 0.3328, 0.4974, 0.5278], ["Ga", 0.5027, 0.8346, 0.5274], ["Ga", 0.4979, 0.3341, 0.5279], ["Ga", 0.6664, 0.6667, 0.529], ["Ga", 0.8311, 0.9995, 0.5265], ["Ga", 0.6649, 0.164, 0.527], ["Ga", 0.8338, 0.5013, 0.5267], ["Ga", 0.9995, 0.8305, 0.5271], ["Ga", 0.0009, 0.3325, 0.5263], ["N", 0.0, 0.5, 0.5145], ["N", 0.1667, 0.8333, 0.5145], ["N", 0.0, 0.0, 0.5145], ["N", 0.1667, 0.3333, 0.5145], ["N", 0.3333, 0.6667, 0.5145], ["N", 0.3333, 0.1667, 0.5145], ["N", 0.5, 0.5, 0.5145], ["N", 0.6667, 0.8333, 0.5145], ["N", 0.5, 0.0, 0.5145], ["N", 0.6667, 0.3333, 0.5145], ["N", 0.8333, 0.6667, 0.5145], ["N", 0.8333, 0.1667, 0.5145], ["Ga", 0.0, 0.5, 0.4739], ["Ga", 0.1667, 0.8333, 0.4739], ["Ga", 0.0, 0.0, 0.4739], ["Ga", 0.1667, 0.3333, 0.4739], ["Ga", 0.3333, 0.6667, 0.4739], ["Ga", 0.3333, 0.1667, 0.4739], ["Ga", 0.5, 0.5, 0.4739], ["Ga", 0.6667, 0.8333, 0.4739], ["Ga", 0.5, 0.0, 0.4739], ["Ga", 0.6667, 0.3333, 0.4739], ["Ga", 0.8333, 0.6667, 0.4739], ["Ga", 0.8333, 0.1667, 0.4739], ["N", 0.1667, 0.6667, 0.4607], ["N", 0.3333, 1.0, 0.4607], ["N", 0.1667, 0.1667, 0.4607], ["N", 0.3333, 0.5, 0.4607], ["N", 0.5, 0.8333, 0.4607], ["N", 0.5, 0.3333, 0.4607], ["N", 0.6667, 0.6667, 0.4607], ["N", 0.8333, 1.0, 0.4607], ["N", 0.6667, 0.1667, 0.4607], ["N", 0.8333, 0.5, 0.4607], ["N", 0.0, 0.8333, 0.4607], ["N", 1.0, 0.3333, 0.4607], ["Ga", 0.1667, 0.6667, 0.4201], ["Ga", 0.3333, 1.0, 0.4201], ["Ga", 0.1667, 0.1667, 0.4201], ["Ga", 0.3333, 0.5, 0.4201], ["Ga", 0.5, 0.8333, 0.4201], ["Ga", 0.5, 0.3333, 0.4201], ["Ga", 0.6667, 0.6667, 0.4201], ["Ga", 0.8333, 1.0, 0.4201], ["Ga", 0.6667, 0.1667, 0.4201], ["Ga", 0.8333, 0.5, 0.4201], ["Ga", 0.0, 0.8333, 0.4201], ["Ga", 1.0, 0.3333, 0.4201], ["N", 0.0, 0.5, 0.4068], ["N", 0.1667, 0.8333, 0.4068], ["N", 0.0, 0.0, 0.4068], ["N", 0.1667, 0.3333, 0.4068], ["N", 0.3333, 0.6667, 0.4068], ["N", 0.3333, 0.1667, 0.4068], ["N", 0.5, 0.5, 0.4068], ["N", 0.6667, 0.8333, 0.4068], ["N", 0.5, 0.0, 0.4068], ["N", 0.6667, 0.3333, 0.4068], ["N", 0.8333, 0.6667, 0.4068], ["N", 0.8333, 0.1667, 0.4068], ["Ga", 0.0, 0.5, 0.3663], ["Ga", 0.1667, 0.8333, 0.3663], ["Ga", 0.0, 0.0, 0.3663], ["Ga", 0.1667, 0.3333, 0.3663], ["Ga", 0.3333, 0.6667, 0.3663], ["Ga", 0.3333, 0.1667, 0.3663], ["Ga", 0.5, 0.5, 0.3663], ["Ga", 0.6667, 0.8333, 0.3663], ["Ga", 0.5, 0.0, 0.3663], ["Ga", 0.6667, 0.3333, 0.3663], ["Ga", 0.8333, 0.6667, 0.3663], ["Ga", 0.8333, 0.1667, 0.3663], ["N", 0.1667, 0.6667, 0.353], ["N", 0.3333, 1.0, 0.353], ["N", 0.1667, 0.1667, 0.353], ["N", 0.3333, 0.5, 0.353], ["N", 0.5, 0.8333, 0.353], ["N", 0.5, 0.3333, 0.353], ["N", 0.6667, 0.6667, 0.353], ["N", 0.8333, 1.0, 0.353], ["N", 0.6667, 0.1667, 0.353], ["N", 0.8333, 0.5, 0.353], ["N", 0.0, 0.8333, 0.353], ["N", 1.0, 0.3333, 0.353], ["H", 0.3333, 1.0, 0.3318], ["H", 0.1667, 0.1667, 0.3318], ["H", 0.3333, 0.5, 0.3318], ["H", 0.5, 0.8333, 0.3318], ["H", 0.6667, 0.6667, 0.3318], ["H", 0.6667, 0.1667, 0.3318], ["H", 0.8333, 0.5, 0.3318], ["H", 0.0, 0.8333, 0.3318], ["H", 1.0, 0.3333, 0.3318], ["Ga", 0.0049, 0.4941, 0.9985], ["Ga", 0.1705, 0.8263, 0.0002], ["Ga", 0.9997, 0.0179, 0.0017], ["Ga", 0.1481, 0.3111, 0.0009], ["Ga", 0.3341, 0.6616, 0.0001], ["Ga", 0.3277, 0.1582, 0.9995], ["Ga", 0.5005, 0.4958, 0.0035], ["Ga", 0.6656, 0.8275, 0.003], ["Ga", 0.508, 0.9965, 0.9972], ["Ga", 0.666, 0.3261, 0.9996], ["Ga", 0.8339, 0.6651, 0.0004], ["Ga", 0.8487, 0.1617, 0.0003], ["N", 0.1675, 0.6618, 0.0139], ["N", 0.3384, 0.9957, 0.0114], ["N", 0.1726, 0.164, 0.0164], ["N", 0.3251, 0.4881, 0.0114], ["N", 0.4982, 0.8271, 0.0134], ["N", 0.4986, 0.3256, 0.0128], ["N", 0.6682, 0.6616, 0.0152], ["N", 0.8261, 0.9908, 0.016], ["N", 0.6754, 0.1638, 0.0115], ["N", 0.8356, 0.4976, 0.0112], ["N", 0.0031, 0.8394, 0.0099], ["N", 0.9984, 0.3335, 0.0155], ["Ga", 0.1665, 0.6655, 0.054], ["Ga", 0.3346, 0.9998, 0.053], ["Ga", 0.1681, 0.1669, 0.0554], ["Ga", 0.331, 0.4983, 0.0535], ["Ga", 0.4994, 0.8331, 0.0539], ["Ga", 0.4995, 0.3312, 0.0539], ["Ga", 0.6675, 0.6666, 0.0551], ["Ga", 0.8325, 0.9995, 0.0554], ["Ga", 0.6681, 0.1658, 0.053], ["Ga", 0.8341, 0.4992, 0.0531], ["Ga", 0.0009, 0.8349, 0.0532], ["Ga", 0.9996, 0.3338, 0.0549], ["N", 0.0, 0.5, 0.0671], ["N", 0.1667, 0.8333, 0.0671], ["N", 0.0, 0.0, 0.0671], ["N", 0.1667, 0.3333, 0.0671], ["N", 0.3333, 0.6667, 0.0671], ["N", 0.3333, 0.1667, 0.0671], ["N", 0.5, 0.5, 0.0671], ["N", 0.6667, 0.8333, 0.0671], ["N", 0.5, 0.0, 0.0671], ["N", 0.6667, 0.3333, 0.0671], ["N", 0.8333, 0.6667, 0.0671], ["N", 0.8333, 0.1667, 0.0671], ["Ga", 0.0, 0.5, 0.1077], ["Ga", 0.1667, 0.8333, 0.1077], ["Ga", 0.0, 0.0, 0.1077], ["Ga", 0.1667, 0.3333, 0.1077], ["Ga", 0.3333, 0.6667, 0.1077], ["Ga", 0.3333, 0.1667, 0.1077], ["Ga", 0.5, 0.5, 0.1077], ["Ga", 0.6667, 0.8333, 0.1077], ["Ga", 0.5, 0.0, 0.1077], ["Ga", 0.6667, 0.3333, 0.1077], ["Ga", 0.8333, 0.6667, 0.1077], ["Ga", 0.8333, 0.1667, 0.1077], ["N", 0.1667, 0.6667, 0.1209], ["N", 0.3333, 1.0, 0.1209], ["N", 0.1667, 0.1667, 0.1209], ["N", 0.3333, 0.5, 0.1209], ["N", 0.5, 0.8333, 0.1209], ["N", 0.5, 0.3333, 0.1209], ["N", 0.6667, 0.6667, 0.1209], ["N", 0.8333, 1.0, 0.1209], ["N", 0.6667, 0.1667, 0.1209], ["N", 0.8333, 0.5, 0.1209], ["N", 0.0, 0.8333, 0.1209], ["N", 1.0, 0.3333, 0.1209], ["Ga", 0.1667, 0.6667, 0.1615], ["Ga", 0.3333, 1.0, 0.1615], ["Ga", 0.1667, 0.1667, 0.1615], ["Ga", 0.3333, 0.5, 0.1615], ["Ga", 0.5, 0.8333, 0.1615], ["Ga", 0.5, 0.3333, 0.1615], ["Ga", 0.6667, 0.6667, 0.1615], ["Ga", 0.8333, 1.0, 0.1615], ["Ga", 0.6667, 0.1667, 0.1615], ["Ga", 0.8333, 0.5, 0.1615], ["Ga", 0.0, 0.8333, 0.1615], ["Ga", 1.0, 0.3333, 0.1615], ["N", 0.0, 0.5, 0.1748], ["N", 0.1667, 0.8333, 0.1748], ["N", 0.0, 0.0, 0.1748], ["N", 0.1667, 0.3333, 0.1748], ["N", 0.3333, 0.6667, 0.1748], ["N", 0.3333, 0.1667, 0.1748], ["N", 0.5, 0.5, 0.1748], ["N", 0.6667, 0.8333, 0.1748], ["N", 0.5, 0.0, 0.1748], ["N", 0.6667, 0.3333, 0.1748], ["N", 0.8333, 0.6667, 0.1748], ["N", 0.8333, 0.1667, 0.1748], ["Ga", 0.0, 0.5, 0.2153], ["Ga", 0.1667, 0.8333, 0.2153], ["Ga", 0.0, 0.0, 0.2153], ["Ga", 0.1667, 0.3333, 0.2153], ["Ga", 0.3333, 0.6667, 0.2153], ["Ga", 0.3333, 0.1667, 0.2153], ["Ga", 0.5, 0.5, 0.2153], ["Ga", 0.6667, 0.8333, 0.2153], ["Ga", 0.5, 0.0, 0.2153], ["Ga", 0.6667, 0.3333, 0.2153], ["Ga", 0.8333, 0.6667, 0.2153], ["Ga", 0.8333, 0.1667, 0.2153], ["N", 0.1667, 0.6667, 0.2286], ["N", 0.3333, 1.0, 0.2286], ["N", 0.1667, 0.1667, 0.2286], ["N", 0.3333, 0.5, 0.2286], ["N", 0.5, 0.8333, 0.2286], ["N", 0.5, 0.3333, 0.2286], ["N", 0.6667, 0.6667, 0.2286], ["N", 0.8333, 1.0, 0.2286], ["N", 0.6667, 0.1667, 0.2286], ["N", 0.8333, 0.5, 0.2286], ["N", 0.0, 0.8333, 0.2286], ["N", 1.0, 0.3333, 0.2286], ["H", 0.3333, 1.0, 0.2498], ["H", 0.1667, 0.1667, 0.2498], ["H", 0.3333, 0.5, 0.2498], ["H", 0.5, 0.8333, 0.2498], ["H", 0.6667, 0.6667, 0.2498], ["H", 0.6667, 0.1667, 0.2498], ["H", 0.8333, 0.5, 0.2498], ["H", 0.0, 0.8333, 0.2498], ["H", 1.0, 0.3333, 0.2498], ["O", 0.8461, 0.3407, 0.825], ["O", 0.3346, 0.6791, 0.9606], ["O", 0.3199, 0.6673, 0.7683], ["Si", 0.3801, 0.1503, 0.655], ["La", 0.4553, 0.7787, 0.8075], ["Si", 0.7751, 0.1949, 0.8906], ["N", 0.392, 0.097, 0.8611], ["N", 0.6419, 0.2523, 0.7586], ["La", 0.6677, 0.6702, 0.7583], ["O", 0.1702, 0.8155, 0.6195], ["N", 0.8738, 0.2879, 0.7181], ["O", 0.1557, 0.2443, 0.7644], ["La", 0.8373, 0.9543, 0.7132], ["La", 0.1977, 0.934, 0.7082], ["N", 0.7781, 0.0578, 0.9045], ["N", 0.401, 0.1217, 0.727], ["N", 0.1009, 0.282, 0.6209], ["La", 0.8298, 0.2164, 0.7672], ["Si", 0.8648, 0.9992, 0.8849], ["N", 0.4365, 0.9227, 0.8887], ["O", 0.1637, 0.6507, 0.9163], ["O", 0.224, 0.9828, 0.9051], ["O", 0.2301, 0.7645, 0.8239], ["N", 0.8783, 0.0279, 0.767], ["La", 0.6755, 0.6751, 0.6509], ["O", 0.4651, 0.547, 0.6858], ["O", 0.7718, 0.8476, 0.8713], ["La", 0.549, 0.8664, 0.9276], ["La", 0.0496, 0.0457, 0.6491], ["La", 0.0814, 0.5254, 0.7303], ["O", 0.023, 0.4842, 0.6142], ["O", 0.7331, 0.8847, 0.6207], ["O", 0.4291, 0.5331, 0.808], ["Si", 0.63, 0.2799, 0.9292], ["N", 0.9993, 0.1578, 0.9739], ["O", 0.8128, 0.6678, 0.9604], ["La", 0.016, 0.2595, 0.9302], ["La", 0.9979, 0.6158, 0.6506], ["La", 0.3019, 0.4169, 0.6533], ["N", 0.657, 0.4846, 0.7948], ["O", 0.6489, 0.4193, 0.9135], ["O", 0.5394, 0.9928, 0.9605], ["La", 0.018, 0.6025, 0.8035], ["Si", 0.2949, 0.7956, 0.7577], ["La", 0.1421, 0.7608, 0.8715], ["N", 0.6836, 0.7412, 0.8107], ["N", 0.4305, 0.2076, 0.7856], ["N", 0.2764, 0.1919, 0.6744], ["O", 0.1529, 0.7785, 0.9614], ["Si", 0.8891, 0.698, 0.6994], ["N", 0.4873, 0.5253, 0.6234], ["O", 0.9501, 0.0969, 0.8584], ["O", 0.2737, 0.7249, 0.6579], ["Si", 0.668, 0.6694, 0.9519], ["Si", 0.9834, 0.3334, 0.6298], ["O", 0.5821, 0.4938, 0.8465], ["O", 0.5314, 0.5316, 0.9653], ["La", 0.9077, 0.5406, 0.926], ["O", 0.7671, 0.2685, 0.9216], ["N", 0.9479, 0.8426, 0.6786], ["O", 0.0849, 0.0456, 0.7305], ["O", 0.6482, 0.8652, 0.6768], ["Si", 0.5141, 0.0318, 0.8602], ["Si", 0.5892, 0.5664, 0.8161], ["O", 0.1022, 0.4748, 0.8387], ["La", 0.4485, 0.7311, 0.7002], ["Si", 0.0483, 0.0726, 0.7623], ["Si", 0.9737, 0.2851, 0.69], ["La", 0.6779, 0.0404, 0.648], ["O", 0.0216, 0.4381, 0.7749], ["O", 0.6821, 0.8127, 0.9647], ["O", 0.0667, 0.899, 0.8451], ["O", 0.3064, 0.9749, 0.6607], ["O", 0.9584, 0.7457, 0.9082], ["Si", 0.5683, 0.3571, 0.77], ["Si", 0.947, 0.4178, 0.8525], ["Si", 0.3137, 0.8606, 0.6386], ["O", 0.0184, 0.6637, 0.7026], ["O", 0.4758, 0.1583, 0.9196], ["O", 0.3329, 0.1601, 0.6224], ["La", 0.6164, 0.3039, 0.831], ["N", 0.4658, 0.9388, 0.6214], ["N", 0.4126, 0.9488, 0.7722], ["O", 0.2917, 0.7865, 0.7238], ["O", 0.1295, 0.7409, 0.7648], ["O", 0.1985, 0.1988, 0.8264], ["O", 0.2219, 0.3072, 0.9104], ["O", 0.8305, 0.2137, 0.6161], ["O", 0.1448, 0.3866, 0.7013], ["La", 0.1802, 0.1413, 0.87], ["O", 0.5323, 0.9873, 0.8296], ["O", 0.8506, 0.7348, 0.7293], ["N", 0.5445, 0.4307, 0.7409], ["O", 0.843, 0.6485, 0.6212], ["O", 0.9918, 0.0257, 0.9068], ["La", 0.0645, 0.9262, 0.9402], ["O", 0.0779, 0.9788, 0.7847], ["Si", 0.1826, 0.6499, 0.9496], ["La", 0.402, 0.3411, 0.9351], ["La", 0.8999, 0.9412, 0.8196], ["Si", 0.3828, 0.0414, 0.8954], ["O", 0.5436, 0.212, 0.6625], ["La", 0.1968, 0.3747, 0.8052], ["Si", 0.4631, 0.113, 0.759], ["O", 0.933, 0.3222, 0.8811], ["O", 0.6093, 0.8064, 0.7338], ["O", 0.6345, 0.3151, 0.9614], ["O", 0.6307, 0.67, 0.9198], ["O", 0.2777, 0.1496, 0.9623], ["N", 0.9189, 0.5498, 0.8629], ["La", 0.3078, 0.2919, 0.723], ["La", 0.2634, 0.0023, 0.8107], ["N", 0.9377, 0.1258, 0.677], ["La", 0.6445, 0.3178, 0.7077], ["La", 0.7478, 0.6371, 0.8794], ["N", 0.6592, 0.1824, 0.8686], ["N", 0.0437, 0.4913, 0.96], ["O", 0.768, 0.5568, 0.684], ["N", 0.9607, 0.377, 0.6622]]}, "structure_after_r2scan": {"lattice_angstrom": [[9.567, 5.524, 0.0], [-9.567, 5.524, 0.0], [0.0, 0.0, 48.242]], "sites_fractional": [["Ga", 0.0099, 0.5029, 0.5769], ["Ga", 0.1707, 0.8305, 0.5812], ["Ga", 0.9997, 0.998, 0.5742], ["Ga", 0.1578, 0.327, 0.5831], ["Ga", 0.3559, 0.6544, 0.5854], ["Ga", 0.3389, 0.1671, 0.5838], ["Ga", 0.4952, 0.5087, 0.5843], ["Ga", 0.6749, 0.8387, 0.5849], ["Ga", 0.489, 0.9853, 0.5846], ["Ga", 0.6686, 0.3318, 0.5755], ["Ga", 0.8296, 0.6615, 0.5833], ["Ga", 0.8341, 0.171, 0.5792], ["N", 0.1835, 0.6702, 0.5689], ["N", 0.3335, 0.001, 0.5686], ["N", 0.1709, 0.1647, 0.569], ["N", 0.3236, 0.4851, 0.5666], ["N", 0.5061, 0.8298, 0.5694], ["N", 0.5028, 0.3394, 0.5702], ["N", 0.6701, 0.6699, 0.569], ["N", 0.8363, 0.005, 0.5671], ["N", 0.6575, 0.1578, 0.5685], ["N", 0.8365, 0.4997, 0.5675], ["N", 0.9997, 0.8284, 0.5688], ["N", 0.9989, 0.3314, 0.5654], ["Ga", 0.1719, 0.6684, 0.5284], ["Ga", 0.3343, 0.0007, 0.5285], ["Ga", 0.1695, 0.1694, 0.5278], ["Ga", 0.3317, 0.4991, 0.5277], ["Ga", 0.5002, 0.8318, 0.5291], ["Ga", 0.4984, 0.3352, 0.5284], ["Ga", 0.6665, 0.6675, 0.529], ["Ga", 0.8311, 0.9996, 0.5269], ["Ga", 0.6644, 0.1633, 0.5275], ["Ga", 0.8345, 0.5014, 0.5269], ["Ga", 0.9998, 0.8306, 0.5275], ["Ga", 0.001, 0.3328, 0.5265], ["N", 0.0, 0.5, 0.5145], ["N", 0.1667, 0.8333, 0.5145], ["N", 0.0, 0.0, 0.5145], ["N", 0.1667, 0.3333, 0.5145], ["N", 0.3333, 0.6667, 0.5145], ["N", 0.3333, 0.1667, 0.5145], ["N", 0.5, 0.5, 0.5145], ["N", 0.6667, 0.8333, 0.5145], ["N", 0.5, 0.0, 0.5145], ["N", 0.6667, 0.3333, 0.5145], ["N", 0.8333, 0.6667, 0.5145], ["N", 0.8333, 0.1667, 0.5145], ["Ga", 0.0, 0.5, 0.4739], ["Ga", 0.1667, 0.8333, 0.4739], ["Ga", 0.0, 0.0, 0.4739], ["Ga", 0.1667, 0.3333, 0.4739], ["Ga", 0.3333, 0.6667, 0.4739], ["Ga", 0.3333, 0.1667, 0.4739], ["Ga", 0.5, 0.5, 0.4739], ["Ga", 0.6667, 0.8333, 0.4739], ["Ga", 0.5, 0.0, 0.4739], ["Ga", 0.6667, 0.3333, 0.4739], ["Ga", 0.8333, 0.6667, 0.4739], ["Ga", 0.8333, 0.1667, 0.4739], ["N", 0.1667, 0.6667, 0.4607], ["N", 0.3333, 1.0, 0.4607], ["N", 0.1667, 0.1667, 0.4607], ["N", 0.3333, 0.5, 0.4607], ["N", 0.5, 0.8333, 0.4607], ["N", 0.5, 0.3333, 0.4607], ["N", 0.6667, 0.6667, 0.4607], ["N", 0.8333, 1.0, 0.4607], ["N", 0.6667, 0.1667, 0.4607], ["N", 0.8333, 0.5, 0.4607], ["N", 0.0, 0.8333, 0.4607], ["N", 1.0, 0.3333, 0.4607], ["Ga", 0.1667, 0.6667, 0.4201], ["Ga", 0.3333, 1.0, 0.4201], ["Ga", 0.1667, 0.1667, 0.4201], ["Ga", 0.3333, 0.5, 0.4201], ["Ga", 0.5, 0.8333, 0.4201], ["Ga", 0.5, 0.3333, 0.4201], ["Ga", 0.6667, 0.6667, 0.4201], ["Ga", 0.8333, 1.0, 0.4201], ["Ga", 0.6667, 0.1667, 0.4201], ["Ga", 0.8333, 0.5, 0.4201], ["Ga", 0.0, 0.8333, 0.4201], ["Ga", 1.0, 0.3333, 0.4201], ["N", 0.0, 0.5, 0.4068], ["N", 0.1667, 0.8333, 0.4068], ["N", 0.0, 0.0, 0.4068], ["N", 0.1667, 0.3333, 0.4068], ["N", 0.3333, 0.6667, 0.4068], ["N", 0.3333, 0.1667, 0.4068], ["N", 0.5, 0.5, 0.4068], ["N", 0.6667, 0.8333, 0.4068], ["N", 0.5, 0.0, 0.4068], ["N", 0.6667, 0.3333, 0.4068], ["N", 0.8333, 0.6667, 0.4068], ["N", 0.8333, 0.1667, 0.4068], ["Ga", 0.0, 0.5, 0.3663], ["Ga", 0.1667, 0.8333, 0.3663], ["Ga", 0.0, 0.0, 0.3663], ["Ga", 0.1667, 0.3333, 0.3663], ["Ga", 0.3333, 0.6667, 0.3663], ["Ga", 0.3333, 0.1667, 0.3663], ["Ga", 0.5, 0.5, 0.3663], ["Ga", 0.6667, 0.8333, 0.3663], ["Ga", 0.5, 0.0, 0.3663], ["Ga", 0.6667, 0.3333, 0.3663], ["Ga", 0.8333, 0.6667, 0.3663], ["Ga", 0.8333, 0.1667, 0.3663], ["N", 0.1667, 0.6667, 0.353], ["N", 0.3333, 1.0, 0.353], ["N", 0.1667, 0.1667, 0.353], ["N", 0.3333, 0.5, 0.353], ["N", 0.5, 0.8333, 0.353], ["N", 0.5, 0.3333, 0.353], ["N", 0.6667, 0.6667, 0.353], ["N", 0.8333, 1.0, 0.353], ["N", 0.6667, 0.1667, 0.353], ["N", 0.8333, 0.5, 0.353], ["N", 0.0, 0.8333, 0.353], ["N", 1.0, 0.3333, 0.353], ["H", 0.3333, 1.0, 0.3318], ["H", 0.1667, 0.1667, 0.3318], ["H", 0.3333, 0.5, 0.3318], ["H", 0.5, 0.8333, 0.3318], ["H", 0.6667, 0.6667, 0.3318], ["H", 0.6667, 0.1667, 0.3318], ["H", 0.8333, 0.5, 0.3318], ["H", 0.0, 0.8333, 0.3318], ["H", 1.0, 0.3333, 0.3318], ["Ga", 0.0034, 0.4986, 0.9973], ["Ga", 0.1698, 0.8313, 0.0003], ["Ga", 0.9984, 0.0205, 0.0021], ["Ga", 0.1469, 0.3131, 0.0006], ["Ga", 0.3326, 0.6656, 0.0], ["Ga", 0.3282, 0.1654, 0.9994], ["Ga", 0.5004, 0.5001, 0.0032], ["Ga", 0.6634, 0.8319, 0.003], ["Ga", 0.5057, 0.0008, 0.9971], ["Ga", 0.6649, 0.3313, 0.9999], ["Ga", 0.832, 0.6697, 0.9996], ["Ga", 0.8471, 0.1646, 0.0004], ["N", 0.166, 0.6654, 0.0139], ["N", 0.3372, 0.0011, 0.0116], ["N", 0.1709, 0.167, 0.0167], ["N", 0.3246, 0.4918, 0.0114], ["N", 0.4964, 0.8313, 0.0136], ["N", 0.4981, 0.3308, 0.0135], ["N", 0.6673, 0.6662, 0.0152], ["N", 0.8248, 0.9939, 0.0163], ["N", 0.6744, 0.1677, 0.0116], ["N", 0.8349, 0.5027, 0.0112], ["N", 0.002, 0.8424, 0.0104], ["N", 0.998, 0.3381, 0.0151], ["Ga", 0.1661, 0.6656, 0.0537], ["Ga", 0.3346, 0.0006, 0.0528], ["Ga", 0.168, 0.1673, 0.0554], ["Ga", 0.3307, 0.4984, 0.0532], ["Ga", 0.499, 0.8336, 0.0538], ["Ga", 0.4993, 0.3321, 0.0538], ["Ga", 0.6675, 0.6671, 0.0548], ["Ga", 0.8322, 0.9997, 0.0555], ["Ga", 0.668, 0.1663, 0.0527], ["Ga", 0.8343, 0.5001, 0.0527], ["Ga", 0.0005, 0.8352, 0.0529], ["Ga", 0.9997, 0.3346, 0.0544], ["N", 0.0, 0.5, 0.0671], ["N", 0.1667, 0.8333, 0.0671], ["N", 0.0, 0.0, 0.0671], ["N", 0.1667, 0.3333, 0.0671], ["N", 0.3333, 0.6667, 0.0671], ["N", 0.3333, 0.1667, 0.0671], ["N", 0.5, 0.5, 0.0671], ["N", 0.6667, 0.8333, 0.0671], ["N", 0.5, 0.0, 0.0671], ["N", 0.6667, 0.3333, 0.0671], ["N", 0.8333, 0.6667, 0.0671], ["N", 0.8333, 0.1667, 0.0671], ["Ga", 0.0, 0.5, 0.1077], ["Ga", 0.1667, 0.8333, 0.1077], ["Ga", 0.0, 0.0, 0.1077], ["Ga", 0.1667, 0.3333, 0.1077], ["Ga", 0.3333, 0.6667, 0.1077], ["Ga", 0.3333, 0.1667, 0.1077], ["Ga", 0.5, 0.5, 0.1077], ["Ga", 0.6667, 0.8333, 0.1077], ["Ga", 0.5, 0.0, 0.1077], ["Ga", 0.6667, 0.3333, 0.1077], ["Ga", 0.8333, 0.6667, 0.1077], ["Ga", 0.8333, 0.1667, 0.1077], ["N", 0.1667, 0.6667, 0.1209], ["N", 0.3333, 1.0, 0.1209], ["N", 0.1667, 0.1667, 0.1209], ["N", 0.3333, 0.5, 0.1209], ["N", 0.5, 0.8333, 0.1209], ["N", 0.5, 0.3333, 0.1209], ["N", 0.6667, 0.6667, 0.1209], ["N", 0.8333, 1.0, 0.1209], ["N", 0.6667, 0.1667, 0.1209], ["N", 0.8333, 0.5, 0.1209], ["N", 0.0, 0.8333, 0.1209], ["N", 1.0, 0.3333, 0.1209], ["Ga", 0.1667, 0.6667, 0.1615], ["Ga", 0.3333, 1.0, 0.1615], ["Ga", 0.1667, 0.1667, 0.1615], ["Ga", 0.3333, 0.5, 0.1615], ["Ga", 0.5, 0.8333, 0.1615], ["Ga", 0.5, 0.3333, 0.1615], ["Ga", 0.6667, 0.6667, 0.1615], ["Ga", 0.8333, 1.0, 0.1615], ["Ga", 0.6667, 0.1667, 0.1615], ["Ga", 0.8333, 0.5, 0.1615], ["Ga", 0.0, 0.8333, 0.1615], ["Ga", 1.0, 0.3333, 0.1615], ["N", 0.0, 0.5, 0.1748], ["N", 0.1667, 0.8333, 0.1748], ["N", 0.0, 0.0, 0.1748], ["N", 0.1667, 0.3333, 0.1748], ["N", 0.3333, 0.6667, 0.1748], ["N", 0.3333, 0.1667, 0.1748], ["N", 0.5, 0.5, 0.1748], ["N", 0.6667, 0.8333, 0.1748], ["N", 0.5, 0.0, 0.1748], ["N", 0.6667, 0.3333, 0.1748], ["N", 0.8333, 0.6667, 0.1748], ["N", 0.8333, 0.1667, 0.1748], ["Ga", 0.0, 0.5, 0.2153], ["Ga", 0.1667, 0.8333, 0.2153], ["Ga", 0.0, 0.0, 0.2153], ["Ga", 0.1667, 0.3333, 0.2153], ["Ga", 0.3333, 0.6667, 0.2153], ["Ga", 0.3333, 0.1667, 0.2153], ["Ga", 0.5, 0.5, 0.2153], ["Ga", 0.6667, 0.8333, 0.2153], ["Ga", 0.5, 0.0, 0.2153], ["Ga", 0.6667, 0.3333, 0.2153], ["Ga", 0.8333, 0.6667, 0.2153], ["Ga", 0.8333, 0.1667, 0.2153], ["N", 0.1667, 0.6667, 0.2286], ["N", 0.3333, 1.0, 0.2286], ["N", 0.1667, 0.1667, 0.2286], ["N", 0.3333, 0.5, 0.2286], ["N", 0.5, 0.8333, 0.2286], ["N", 0.5, 0.3333, 0.2286], ["N", 0.6667, 0.6667, 0.2286], ["N", 0.8333, 1.0, 0.2286], ["N", 0.6667, 0.1667, 0.2286], ["N", 0.8333, 0.5, 0.2286], ["N", 0.0, 0.8333, 0.2286], ["N", 1.0, 0.3333, 0.2286], ["H", 0.3333, 1.0, 0.2498], ["H", 0.1667, 0.1667, 0.2498], ["H", 0.3333, 0.5, 0.2498], ["H", 0.5, 0.8333, 0.2498], ["H", 0.6667, 0.6667, 0.2498], ["H", 0.6667, 0.1667, 0.2498], ["H", 0.8333, 0.5, 0.2498], ["H", 0.0, 0.8333, 0.2498], ["H", 1.0, 0.3333, 0.2498], ["O", 0.8398, 0.3617, 0.8256], ["O", 0.3313, 0.6861, 0.9612], ["O", 0.3059, 0.6825, 0.7719], ["Si", 0.3784, 0.17, 0.6547], ["La", 0.4495, 0.798, 0.8097], ["Si", 0.7644, 0.2081, 0.8911], ["N", 0.3841, 0.1183, 0.8614], ["N", 0.6322, 0.2705, 0.7593], ["La", 0.6514, 0.6869, 0.7585], ["O", 0.1633, 0.8272, 0.6194], ["N", 0.8706, 0.303, 0.7175], ["O", 0.1334, 0.2544, 0.7636], ["La", 0.8257, 0.9671, 0.7128], ["La", 0.1893, 0.9403, 0.7082], ["N", 0.7643, 0.0689, 0.9045], ["N", 0.396, 0.131, 0.7256], ["N", 0.0989, 0.2929, 0.6204], ["La", 0.822, 0.2292, 0.7658], ["Si", 0.8504, 0.01, 0.885], ["N", 0.4315, 0.9465, 0.8889], ["O", 0.1795, 0.6747, 0.9162], ["O", 0.2212, 0.0075, 0.9063], ["O", 0.2274, 0.784, 0.8255], ["N", 0.8611, 0.0339, 0.7656], ["La", 0.6712, 0.7025, 0.6496], ["O", 0.4735, 0.582, 0.6797], ["O", 0.7554, 0.8597, 0.871], ["La", 0.5333, 0.8713, 0.9271], ["La", 0.0438, 0.0609, 0.6493], ["La", 0.0735, 0.541, 0.7308], ["O", 0.0203, 0.4961, 0.6143], ["O", 0.7425, 0.9033, 0.62], ["O", 0.42, 0.5497, 0.8108], ["Si", 0.6304, 0.3027, 0.9306], ["N", 0.9951, 0.1574, 0.9744], ["O", 0.8112, 0.6881, 0.9608], ["La", 0.9999, 0.2555, 0.9313], ["La", 0.9853, 0.6252, 0.6504], ["La", 0.2872, 0.437, 0.654], ["N", 0.6394, 0.4982, 0.7942], ["O", 0.6599, 0.4453, 0.9151], ["O", 0.5305, 0.9993, 0.9603], ["La", 0.019, 0.6196, 0.8043], ["Si", 0.2868, 0.8113, 0.7593], ["La", 0.1492, 0.7942, 0.871], ["N", 0.6743, 0.7571, 0.8109], ["N", 0.4114, 0.2227, 0.7832], ["N", 0.2807, 0.2224, 0.6731], ["O", 0.1546, 0.7902, 0.962], ["Si", 0.8743, 0.7087, 0.6985], ["N", 0.4561, 0.584, 0.6166], ["O", 0.9368, 0.1114, 0.8591], ["O", 0.2621, 0.7457, 0.66], ["Si", 0.6635, 0.6811, 0.9518], ["Si", 0.9819, 0.3455, 0.6294], ["O", 0.5842, 0.5111, 0.8467], ["O", 0.5294, 0.5402, 0.9653], ["La", 0.9245, 0.5381, 0.916], ["O", 0.7596, 0.2781, 0.9228], ["N", 0.9348, 0.8507, 0.677], ["O", 0.0763, 0.0524, 0.7308], ["O", 0.6421, 0.8916, 0.6758], ["Si", 0.5082, 0.0566, 0.8606], ["Si", 0.5814, 0.5827, 0.8166], ["O", 0.0965, 0.4806, 0.8386], ["La", 0.4388, 0.7511, 0.6982], ["Si", 0.0316, 0.0817, 0.7619], ["Si", 0.9725, 0.3018, 0.69], ["La", 0.674, 0.0711, 0.6496], ["O", 0.0106, 0.4528, 0.7747], ["O", 0.6709, 0.8219, 0.9647], ["O", 0.0563, 0.916, 0.8456], ["O", 0.2948, 0.9941, 0.6599], ["O", 0.9567, 0.7546, 0.9079], ["Si", 0.5533, 0.3729, 0.7691], ["Si", 0.9449, 0.4333, 0.8526], ["Si", 0.3052, 0.8769, 0.6391], ["O", 0.0037, 0.6749, 0.7032], ["O", 0.4759, 0.1853, 0.9194], ["O", 0.346, 0.1857, 0.6216], ["La", 0.6099, 0.3182, 0.8287], ["N", 0.4599, 0.9501, 0.6226], ["N", 0.4058, 0.9664, 0.7726], ["O", 0.2823, 0.7941, 0.7253], ["O", 0.1219, 0.7632, 0.7656], ["O", 0.1866, 0.212, 0.8263], ["O", 0.2077, 0.3156, 0.9112], ["O", 0.8286, 0.2264, 0.6155], ["O", 0.1447, 0.405, 0.7011], ["La", 0.1677, 0.1549, 0.8701], ["O", 0.5253, 0.0129, 0.8298], ["O", 0.8292, 0.745, 0.7278], ["N", 0.5293, 0.4458, 0.7399], ["O", 0.8217, 0.642, 0.6206], ["O", 0.9739, 0.0291, 0.9072], ["La", 0.0506, 0.9242, 0.9398], ["O", 0.0639, 0.9937, 0.7852], ["Si", 0.1803, 0.6605, 0.9497], ["La", 0.3931, 0.3537, 0.9345], ["La", 0.8876, 0.9568, 0.8197], ["Si", 0.3797, 0.0665, 0.896], ["O", 0.5411, 0.2211, 0.6626], ["La", 0.1909, 0.3896, 0.8042], ["Si", 0.4544, 0.1283, 0.7585], ["O", 0.9245, 0.3405, 0.8824], ["O", 0.5931, 0.8181, 0.7325], ["O", 0.6219, 0.3217, 0.9629], ["O", 0.6238, 0.6832, 0.9199], ["O", 0.278, 0.1703, 0.9631], ["N", 0.9297, 0.5718, 0.8636], ["La", 0.2937, 0.2954, 0.724], ["La", 0.2541, 0.0223, 0.8099], ["N", 0.937, 0.143, 0.677], ["La", 0.6347, 0.334, 0.708], ["La", 0.7445, 0.6557, 0.8799], ["N", 0.6549, 0.2061, 0.8687], ["N", 0.041, 0.4997, 0.9586], ["O", 0.7571, 0.5679, 0.6823], ["N", 0.9622, 0.3918, 0.6617]]}, "definitions": "The barrier for holes is the channel's valence edge less the insulator's, and that for electrons is the insulator's conduction edge less the channel's. By our own rule, the glass's valence edge passes over one filled level for every 20 anions, which in oxides usually puts it 0.2 to 0.7 eV under the highest, and with nitrogen can put it further. Its conduction edge passes over up to as many empty levels that are spread over fewer than ten atoms.", "run_times": ["r²SCAN and HSE06 on the channel's crystal (4 atoms): 11 s on 16 vCPUs (Intel Xeon).", "melt, quench and vibrations of the glass with PET-MAD, 6 runs (99 atoms): 1,996 to 2,167 s each on 4 vCPUs (AMD EPYC).", "r²SCAN relaxation of the glass in the DFT code, 6 runs (99 atoms): 148 to 774 s each on 16 vCPUs (AMD EPYC, Intel Xeon).", "levels of the glass in the DFT code, once with HSE06 and twice with dielectric-dependent PBE0, 6 runs (99 atoms): 191 to 621 s each on 16 vCPUs (AMD EPYC, Intel Xeon).", "melt and quench of the insulator on the channel with PET-MAD, 10 runs (287 atoms): 774 to 1,277 s each on 16 vCPUs (Intel Xeon).", "r²SCAN relaxation of the stack in the DFT code, 10 runs (377 atoms): 603 to 2,594 s each on 16 vCPUs (AMD EPYC, Intel Xeon)."]}